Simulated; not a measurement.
{"formula": "Zn3Ni4Sb2O12", "space_group": "C2/c", "property": "altermagnetism and spin splitting", "method": {"name": "r²SCAN+U (U = 2.4 eV on Ni)", "program": "dft", "known_error": "Its classing of a given order agreed with a second analysis for all 137 antiferromagnets in our tests, and r²SCAN overstated the largest splitting by 40% in the one metal that we set against photoemission (Yang et al., arXiv:2405.12575)."}, "notes": ["These values belong to the calculated collinear order, which may well not be the real one, and another order would have others.", "The remaining notes are on the crystal's structure and ground state.", "In our tests on oxides of divalent Mn or Ni, the gap in r²SCAN with a U was mostly too narrow, by up to 1.8 eV.", "r²SCAN+U can choose the wrong magnetic order, or give one to a crystal that really has none."], "caution": "Some of these results are doubtful; see the notes after them.", "structure": {"cell": {"a": 8.542, "b": 8.547, "c": 13.334, "beta": 107.25}, "sites": [["Zn", "4e", 0, 0.8615, 0.25], ["Zn", "8f", 0.1568, 0.3587, 0.5759], ["Ni", "4a", 0, 0, 0], ["Ni", "4c", 0.25, 0.25, 0], ["Ni", "8f", 0.08, 0.2428, 0.1631], ["Sb", "8f", 0.1734, 0.4946, 0.3368], ["O", "8f", 0.0175, 0.2342, 0.0072], ["O", "8f", 0.0737, 0.4929, 0.1752], ["O", "8f", 0.0981, 0.0011, 0.1672], ["O", "8f", 0.1575, 0.2643, 0.328], ["O", "8f", 0.1762, 0.2743, 0.8362], ["O", "8f", 0.2471, 0.4975, 0.9909]], "relaxed_in": "r²SCAN+U (U = 2.4 eV on Ni)", "starting_structure": "a calculated one from the Materials Project"}, "values": {"is_altermagnet": true, "largest_spin_moment_within_a_sphere_μB": 1.68, "wave_type": "d", "mean_splitting_in_the_top_1_eV_of_filled_states_eV": 0.048, "mean_splitting_in_the_bottom_1_eV_of_empty_states_eV": 0.0, "largest_splitting_in_those_filled_states_eV": 0.293, "is_clearly_below_other_sorts_of_order": false, "best_other_order_less_best_altermagnet_meV_per_magnetic_atom": -0.3}, "ground_state": {"method": "r²SCAN+U", "program": "dft", "energy_above_hull_meV_per_atom": 0, "magnetic_order": "antiferromagnetic"}, "notes_on_the_results": {"notes": ["In the calculated order, spins are parallel out to 2.95 Å, and opposed in all of the Ni3–Ni3 pairs at 3.02 Å and in none of the Ni1–Ni2 pairs at 3.02 Å. An element's sites are numbered as they come in the structure. The real crystal's pattern can be another.", "It is an altermagnet, of d-wave type. No translation or inversion takes one spin's atoms to the other's, but a twofold rotation does. So the two spins' bands are split, with a sign that changes across two surfaces through Γ. Of the orders that were searched, the best that isn't an altermagnet lies within 0.5 meV per Ni of it, which is too close to rank. That compares the best order of each sort on the structure and k-points of the search's rougher runs, and so leaves out what each gains by relaxing. An order that alternates from cell to cell is no altermagnet. For each of the 5 distinct ways to double the cell, the one that is most like this order was also run, with no atom moved from this order's own relaxed structure. The lowest of those, which alternates across the (110) planes, lies within 0.5 meV per Ni of it, which is too close to rank. The energy that is given for the best other order counts the lowest of the doubled cells too.", "The splittings leave out spin–orbit coupling, and are between each band and the same band of the other spin at its k-point. A mean splitting is over a mesh of 251 k-points that is skewed to keep off the planes where symmetry allows no splitting. The largest splitting found in the top 1 eV of the filled states is 0.29 eV, between −0.35 and −0.05 eV from the valence top, at the zone-boundary point k = (0.5, 0.5, 0). Bands are paired in order of energy, which understates a splitting where they cross. Here k is in the reciprocal axes of the conventional cell."]}, "run_times": {"this_property": ["r²SCAN+U single point with band energies (42 atoms, 96 k-points, bands at 125 k-points, spin-polarised): 2.1 min on 16 vCPUs (AMD EPYC).", "r²SCAN+U single point, 6 runs (spin-polarised): from 51 s (42 atoms, 64 k-points) to 2.5 min (84 atoms, 32 k-points) on 16 vCPUs (AMD EPYC), summing to 11 min.", "Together these used 3.5 vCPU-hours."]}}